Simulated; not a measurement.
{"formula": "Ca2Ga2O5", "space_group": "Ima2", "property": "elastic stiffness", "method": {"name": "r²SCAN, from the stresses under strains of about 1% with the atoms relaxed, at 0 K", "program": "dft", "known_error": "In our tests of r²SCAN on semiconductors and insulators without moments, the bulk modulus was typically 6% from the measured one (167 crystals), and the shear modulus 4%, mostly too high (57)."}, "notes": ["The constants are the independent ones, in Voigt's notation, with x along a and y in the plane of a and b.", "The first three moduli are a polycrystal's, as Hill's means of Reuss's and Voigt's bounds, and they give the sound speeds and the Debye temperature. The hydrostatic bulk modulus is a single crystal's, in the limit of zero pressure. The minimum conductivity is Cahill's estimate of what vibrations alone would carry in the same solid fully disordered, at high temperature, and isn't the crystal's.", "An elastically stable crystal can still have unstable vibrations.", "The remaining notes are on the crystal's structure and ground state.", "The gap in r²SCAN is typically 20 to 30% too narrow, by our tests."], "values": {"bulk_modulus_GPa": 145, "shear_modulus_GPa": 68.8, "young_modulus_GPa": 178, "poisson_ratio": 0.3, "elastically_stable": true, "elastic_constants_GPa": {"C11": 214, "C12": 125, "C13": 97.2, "C22": 252, "C23": 75.2, "C33": 246, "C44": 59.2, "C55": 72.2, "C66": 81.9}, "density_g_per_cm3": 4.58, "hydrostatic_bulk_modulus_GPa": 145, "bulk_modulus_bounds_GPa": [145, 145], "shear_modulus_bounds_GPa": [67.2, 70.3], "universal_anisotropy_index": 0.23, "bulk_over_shear_modulus": 2.11, "young_moduli_along_x_y_z_GPa": [136, 178, 200], "linear_compressibilities_along_x_y_z_per_TPa": [2.33, 2.06, 2.52], "longitudinal_sound_speed_km_per_s": 7.19, "transverse_sound_speed_km_per_s": 3.88, "mean_sound_speed_km_per_s": 4.33, "debye_temperature_K": 561, "minimum_lattice_thermal_conductivity_W_per_m_K": 1.6}, "structure": {"cell": {"a": 14.581, "b": 5.57, "c": 5.351}, "sites": [["Ca", "8c", 0.1071, 0.0276, 0], ["Ga", "4a", 0, 0, 0.4884], ["Ga", "4b", 0.25, 0.5706, 0.0354], ["O", "4b", 0.25, 0.6238, 0.3855], ["O", "8c", 0.0142, 0.7458, 0.2401], ["O", "8c", 0.1411, 0.0702, 0.4581]], "relaxed_in": "r²SCAN", "starting_structure": "a calculated one from the Materials Project"}, "ground_state": {"method": "r²SCAN", "program": "dft", "energy_above_hull_meV_per_atom": 9, "magnetic_order": "none"}, "run_times": {"this_property": ["r²SCAN relaxation in a fixed cell for the elastic constants, 7 runs (18 atoms, 120 k-points): from 21 s (6 steps) to 1.8 min (8 steps) on 16 vCPUs (AMD EPYC), summing to 6.3 min."]}}